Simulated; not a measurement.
{"step": "CH2CH(CH2)O* → CH2CHCH2* + O*", "face": "Ir(211)", "about": "Part of a network of reactions for the thermal atomic layer deposition of Ir on itself. The slab was cut from the crystal at rev-vdW-DF2's lattice (a = 3.859 Å), and is 8.5 Å thick, with its lowest 50% of atoms held. It has (111) terraces three atoms wide, between (100) steps. In rev-vdW-DF2's tests of this slab with Cl, CO and an adatom, a finer k-mesh than the energies' moved an energy of adsorption by up to 0.008 eV (0.4%), a wider cell (where the site was the same) by 0.009 eV (0.5%), and more held layers by 0.02 eV (1.2%), where the percentages are of those energies' mean size.", "method": "Plane-wave PAW DFT in our DFT code. rev-vdW-DF2 made the structures and vibrations, from starts that learned potentials proposed, and r²SCAN+rVV10, optB88-vdW and RPBE are single points on those structures. optB88-vdW is close kin to rev-vdW-DF2, so their agreement shows little, and RPBE has no dispersion, so it binds large fragments too weakly. A star marks what is adsorbed. Each fragment is alone in its cell on a clean face, where a film that grows is crowded and rough. Energies are electronic, with no zero-point energy unless they say so. The slab is Ir72, with its lowest 36 atoms held, in a cell of 1.09 nm² by 25 Å, with a dipole correction. Its k-mesh is 2×2 shifted for structures and 3×3 shifted for energies, which are extrapolated from a Gaussian smearing of 0.2 eV. Each energy had a search for lower electronic states. rev-vdW-DF2's also tested for a magnet, and the other methods have spin only where it found one. Wavenumbers are with the slab held still, so by the reduced mass the stretch of a bond to one of its atoms is too low, by up to about half where that atom is much the lighter. Reactants and products are each at their lowest found, and apart, from runs that aren't among those timed here. Atoms count as bonded within 1.22 times the sum of their covalent radii plus 0.1 Å, and hollows of different stacking aren't told apart.", "search": "The learned potential PET-MAD began 18 scans and 40 guesses with the bonds half made, and refined the lowest, which it also tried at 24 other places. Another learned potential climbed from 32 copies of the lowest tops. DFT tried 2 of the lowest paths, and a lower one may exist. Moves between sites and conformers are taken to be faster than the step. One calculator jumped between all these structures, which is the likely cause of any warning on its trajectory's energy.", "known_errors": ["Against 15 barriers of small molecules on Ru, Rh, Ir and NiAl, derived from measurements (three are those of functionals that match molecular beams, one of them RPBE), the mean absolute error was 0.41 eV (46% of the mean size) in rev-vdW-DF2, 0.50 (55%) in r²SCAN+rVV10, 0.35 (39%) in optB88-vdW and 0.16 (18%) in RPBE. On average rev-vdW-DF2 put the 7 from the gas 0.56 eV (77%) too low, the 5 splittings on the surface 0.29 eV (31%) too low and the 3 recombinations 0.28 eV (22%) too high. In rev-vdW-DF2, 29 differences between them of over 0.2 eV (0.87 on average) were 58% off, and 86% had the right sign. So rev-vdW-DF2 missed our pass mark (0.2 eV and 25%, with differences under 50% off and 85% right in sign). RPBE met it. Trends between faces are barely tested. No measured case had a halogen, a precursor or a large ligand, or was on Mo or a silicide.", "A random 162 steps were searched again on PET-MAD alone, about three times as hard and from another seed. In rev-vdW-DF2 its top was over 0.1 eV lower (about 14% of a typical barrier) in 24, and that much higher in 11. Only 10 of the lower ones were converged saddles that lead to the products, and those were at most 0.5 eV lower.", "As a test of the program alone, VASP made r²SCAN+rVV10 single points on the same structures for 1099 steps of smaller fragments without spin. Its barriers differed from our DFT code's by a mean 0.004 eV (0.6% of their mean size), and by at most 0.03."], "outcome": "The top is a saddle that was converged on DFT's forces, with a negative curvature along its mode. DFT relaxations from its two sides gave the structures before and after it. Those could stop at 0.05 eV/Å, so either may be a shelf and no true minimum.", "top_above_the_reactants_eV": {"rev-vdW-DF2": 0.7, "r²SCAN+rVV10": 0.69, "optB88-vdW": 0.69, "RPBE": 0.8, "range": "0.11 eV, 15% of their mean size (0.01 eV without RPBE)"}, "reaction_energy_eV": {"rev-vdW-DF2": -1.46, "r²SCAN+rVV10": -1.61, "optB88-vdW": -1.43, "RPBE": -1.56, "range": "0.18 eV, 12% of their mean size (0.18 eV without RPBE)", "signs": "agree"}, "rates": {"about": "By transition-state theory, at kT/h over the highest in free energy of the top and the two sides, with no tunnelling, diffusion or count of equivalent paths. Where two fragments meet, a constant is per site, and is to be multiplied by both coverages. The adsorbate's atoms vibrate harmonically on a rigid slab, with imaginary modes and those under 50 cm⁻¹ raised to that, which understates the entropy of what is loosely bound.", "°C": [200, 300, 400], "forward": {"rev-vdW-DF2_zero_point_change_to_the_top_eV": -0.06, "rev-vdW-DF2_prefactor_over_the_top_at_300_°C_per_s": "1.3e+13", "log10_rate_constant_per_s": {"rev-vdW-DF2": [6.2, 7.5, 8.4], "r²SCAN+rVV10": [6.3, 7.6, 8.5], "optB88-vdW": [6.3, 7.6, 8.5], "RPBE": [5.2, 6.6, 7.7], "range": [1.1, 1.0, 0.8], "range_without_RPBE": [0.1, 0.1, 0.1]}}, "backward": {"rev-vdW-DF2_zero_point_change_to_the_top_eV": -0.02, "rev-vdW-DF2_prefactor_over_the_top_at_300_°C_per_s": "1.5e+12", "log10_rate_constant_per_s": {"rev-vdW-DF2": [-10.6, -6.7, -3.8], "r²SCAN+rVV10": [-12.1, -7.8, -4.8], "optB88-vdW": [-10.2, -6.3, -3.5], "RPBE": [-12.8, -8.4, -5.3], "range": [2.6, 2.1, 1.8], "range_without_RPBE": [1.9, 1.5, 1.3]}}}, "in_rev-vdW-DF2": {"apart": {"CH2CH(CH2)O*": "C to 1 Ir (×2); O to 1 Ir", "CH2CHCH2*": "C to 1 Ir (×2); C to 2 Ir", "O*": "O to 2 Ir"}, "along_the_path": {"before": {"eV_against_the_top_on_the_structures_mesh": -0.46, "parting_C4–O9_Å": 1.5, "bonded": "C to 1 Ir (×2); O to 2 Ir"}, "top": {"eV_against_the_top_on_the_structures_mesh": 0.0, "parting_C4–O9_Å": 2.03, "bonded": "C to 1 Ir (×2); O to 2 Ir"}, "after": {"eV_against_the_top_on_the_structures_mesh": -0.73, "parting_C4–O9_Å": 2.83, "bonded": "C to 1 Ir (×3); O to 2 Ir"}}, "at_the_top": {"bonds_to_the_slab_Å": {"C1–Ir(s)": [2.16], "C6–Ir(s)": [2.17], "O9–Ir(s)": [1.9, 2.1]}, "own_bonds_Å": {"C1–H2": 1.1, "C1–H3": 1.1, "C1–C4": 1.46, "C4–H5": 1.09, "C4–C6": 1.46, "C6–H7": 1.1, "C6–H8": 1.1}, "bader_charge_e": -0.68, "bader_charges_e": {"C1": -0.12, "H2": 0.04, "H3": 0.04, "C4": 0.09, "H5": 0.07, "C6": -0.13, "H7": 0.03, "H8": 0.06, "O9": -0.77}, "work_function_eV": {"clean": 5.53, "with_it": 4.92}, "d_band_centre_of_the_bonded_atoms_when_clean_eV": -2.03, "largest_move_of_a_slab_atom_Å": 0.22, "wavenumbers_cm-1": "383i 118 139 186 323 340 386 426 508 534 655 741 876 929 947 1011 1040 1121 1169 1342 1391 1413 2920 2942 3029 3040 3052", "structure_Å": "C1 0.00 0.00 2.08; H2 0.06 -1.09 1.95; H3 0.74 0.36 2.81; C4 -1.35 0.50 2.26; H5 -1.58 1.10 3.15; C6 -2.47 -0.08 1.52; H7 -3.45 0.27 1.85; H8 -2.42 -1.18 1.55; O9 -0.83 2.27 1.41; Ir(s) 0.26 0.98 0.17; Ir(s) -2.28 0.22 -0.62; Ir(s) -2.01 2.91 0.07"}}, "run_times": ["a search for a fragment's poses with the learned potential PET-MAD (81 atoms): 616 s on 16 vCPUs (Intel Xeon).", "a search for a step's saddles with the learned potential PET-MAD (81 atoms): 1,041 s on 16 vCPUs (AMD EPYC).", "rev-vdW-DF2 search for a saddle and its ends in our DFT code, with the learned potential PET-MAD choosing the steps (81 atoms): 1,869 s on 16 vCPUs (Intel Xeon).", "rev-vdW-DF2 relaxation of a slab in our DFT code (72 atoms): 37 s on 16 vCPUs (AMD EPYC).", "rev-vdW-DF2 single point on a slab in our DFT code, with a search for lower electronic states, 3 runs (72 to 81 atoms): 23 to 592 s each on 16 vCPUs (AMD EPYC, Intel Xeon).", "r²SCAN+rVV10 single point on a slab in our DFT code, with a search for lower electronic states, 2 runs (72 to 81 atoms): 120 to 509 s each on 16 vCPUs (AMD EPYC, Intel Xeon).", "optB88-vdW single point on a slab in our DFT code, with a search for lower electronic states, 2 runs (72 to 81 atoms): 48 to 93 s each on 16 vCPUs (AMD EPYC).", "RPBE single point on a slab in our DFT code, with a search for lower electronic states, 2 runs (72 to 81 atoms): 37 to 46 s each on 16 vCPUs (AMD EPYC).", "searches for saddles and their ends with a learned potential, and not DFT (81 atoms): 19 s on one shared H100.", "rev-vdW-DF2 force constants of an adsorbate by finite differences in our DFT code, 2 runs (81 atoms): 771 to 1,087 s each on 16 vCPUs (AMD EPYC, Intel Xeon)."]}